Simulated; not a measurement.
{"material": "amorphous Nb₆₇Ti₂₀Pb₁₃ oxide", "nominal_atomic_percent": {"Nb": 20.9, "O": 68.8, "Pb": 4.06, "Ti": 6.24}, "how_its_cells_were_made": "The learned potential PET-MAD-S 1.6 cooled 6 melts of about 99 atoms (starting temperature 3300 to 3900 K) at 72 to 87 K/ps, with its pressure corrected to DFT's, to 45% of their starting temperature, and then to 300 K in a few ps. VASP, in r²SCAN+rVV10 without spin, then relaxed each glass's atoms and volume at 0 K. Springs kept the hot anions from pairing. So fast a quench leaves more disorder than a real glass has, and the composition may really crystallise or unmix.", "cell": "Number 4 of 6. One cell's values scatter about the glass's.", "atoms_in_the_cell": {"Nb": 22, "O": 71, "Pb": 4, "Ti": 6}, "structure": {"method": "A learned potential's quench, last relaxed in r²SCAN+rVV10 by our DFT code.", "cubic_cell_side_angstrom": 11.548, "positions_angstrom": {"Nb": [[8.0, 2.85, 8.76], [6.82, 10.65, 11.49], [3.27, 10.21, 0.48], [8.86, 11.02, 4.83], [8.91, 5.76, 7.09], [5.18, 7.21, 9.73], [7.99, 4.55, 3.81], [2.44, 8.96, 3.7], [11.41, 5.48, 8.92], [0.78, 1.37, 7.64], [11.11, 2.43, 4.48], [0.29, 6.8, 5.98], [8.55, 8.03, 9.34], [6.18, 0.9, 6.49], [6.43, 9.09, 6.69], [5.06, 3.61, 8.67], [3.09, 6.96, 1.13], [9.03, 10.91, 8.31], [2.06, 3.9, 10.54], [0.1, 10.59, 10.33], [10.69, 2.57, 11.39], [5.07, 6.48, 4.24]], "O": [[3.21, 0.0, 1.73], [11.12, 6.45, 3.94], [11.07, 5.15, 7.05], [11.32, 9.32, 0.03], [0.84, 7.31, 7.71], [4.73, 7.49, 11.49], [1.33, 9.66, 9.12], [4.57, 1.17, 5.04], [8.98, 5.2, 2.33], [8.95, 2.97, 10.62], [5.02, 1.92, 7.64], [2.4, 2.68, 5.98], [3.71, 3.21, 10.17], [10.01, 9.83, 3.89], [11.34, 5.77, 1.18], [10.83, 0.66, 11.15], [9.26, 4.23, 8.35], [10.08, 7.97, 1.98], [1.26, 1.23, 4.19], [8.3, 9.1, 7.69], [1.79, 11.09, 11.17], [0.51, 3.67, 3.34], [9.91, 7.11, 6.13], [4.91, 10.48, 11.14], [11.22, 2.27, 6.4], [5.91, 7.58, 5.66], [10.23, 2.85, 1.51], [7.24, 0.56, 4.75], [2.38, 8.42, 11.4], [1.69, 5.56, 5.65], [5.65, 8.6, 8.31], [1.35, 2.44, 8.95], [4.43, 4.87, 4.86], [10.03, 1.03, 3.97], [7.21, 9.57, 1.33], [7.64, 6.76, 8.02], [10.08, 9.6, 9.32], [6.8, 6.12, 3.56], [9.93, 6.76, 8.8], [2.59, 5.36, 0.18], [0.92, 8.36, 4.93], [7.04, 3.19, 3.24], [8.72, 1.05, 9.0], [1.81, 7.26, 2.4], [9.62, 11.2, 6.5], [3.59, 9.02, 2.04], [0.84, 9.65, 2.67], [5.34, 10.44, 5.96], [7.76, 9.57, 5.2], [5.28, 5.39, 9.66], [3.42, 7.49, 9.04], [3.83, 4.51, 7.54], [6.46, 2.68, 9.91], [7.14, 0.77, 0.56], [7.05, 7.65, 10.39], [4.43, 6.44, 2.41], [7.85, 10.15, 10.01], [7.59, 2.03, 6.94], [7.03, 11.13, 7.6], [0.41, 6.92, 10.31], [7.94, 5.0, 5.74], [2.93, 10.62, 4.38], [2.1, 0.26, 6.88], [9.8, 3.82, 4.35], [11.18, 0.18, 8.54], [1.16, 2.71, 0.15], [6.68, 4.09, 7.91], [1.73, 5.11, 9.03], [9.37, 7.43, 11.12], [3.63, 7.78, 4.52], [11.26, 4.21, 10.29]], "Pb": [[0.92, 0.46, 2.02], [7.7, 7.29, 1.3], [7.19, 2.99, 0.62], [5.31, 11.05, 3.65]], "Ti": [[2.74, 0.9, 5.28], [10.89, 5.03, 2.77], [3.01, 4.35, 5.97], [11.07, 8.5, 3.36], [1.73, 7.96, 9.41], [10.97, 7.42, 0.37]]}}, "density": {"method": "The volume that VASP's r²SCAN+rVV10 gave after the learned potential's quench.", "known_error": "It was 4% from the measured density (root mean square) in 45 oxide glasses and dense films.", "g_per_cm3": 4.63}, "thermal_conductivity": {"method": "Calculated by the harmonic theory of Allen and Feldman, in r²SCAN+rVV10 without spin, by our plane-wave PAW DFT code. That relaxed the cell's atoms again at its volume, to 0.003 eV/Å, and found its force constants by perturbation theory, at 500 eV and Γ. They were interpolated to 4×4×4 wavevectors, with the long-ranged forces of the Born charges. A mode's diffusivity sums its couplings to the others by the heat flux, and we gave that sum's delta function a Gaussian's standard deviation of 1 meV, which is four spacings of the lower half of the modes. The modes have Bose–Einstein statistics, and the structure is frozen at every temperature. Anharmonicity, the long free paths of sound waves, any electrons' heat and a film's interfaces are left out.", "known_error": "It usually reads low, and it failed its check on films. For about 55 bulk oxide glasses at room temperature, it gave a median 0.8 of the measured value, and 0.65 to 1.1 for eight in ten. About a quarter of those were measured as diffusivities, which we multiplied by our own heat capacities. For 19 oxide and nitride films the median was 0.8 too, but that range was 0.5 to 1.6, and it predicted the changes between one laboratory's films no better than assuming none. In–Zn and In–Ga–Zn oxides read 0.45 to 0.75, and no oxide of Hf or Zr could be checked. Other temperatures are nearly unchecked, and the cold values can be much lower still, as Si₃N₄'s was at 100 K.", "cautions": ["Some of these results are doubtful; see the notes after them."], "at_300_k_w_per_m_k": 0.739, "along_x_y_and_z_at_300_k_w_per_m_k": [0.732, 0.769, 0.715], "by_temperature_w_per_m_k": {"100 K": 0.381, "150 K": 0.518, "200 K": 0.616, "250 K": 0.687, "300 K": 0.739, "400 K": 0.806, "500 K": 0.845, "600 K": 0.869}, "notes_on_the_results": {"cautions": ["In this cell, some interpolated modes away from Γ are imaginary, and are left out."]}}, "dielectric_response": {"method": "Perturbation theory in r²SCAN+rVV10 by our DFT code, on a shifted 2×2×2 mesh, with the ions' part from the harmonic modes at Γ. One soft mode can dominate that part in a cell.", "known_error": "These weren't themselves checked against measurements. In 356 oxide cells both constants were a median 2% above those of a method in VASP, whose static constant erred by about 25% against measured oxides. That one was 1.6 to 1.8 times too high for five of nine films with much La or Zr, and only 0.4 to 0.6 of the four highest measured constants, those of Nb₂O₅, SrTa₂O₆, LaLuO₃ and a bismuth borate.", "electronic_dielectric_constant": 4.61, "static_dielectric_constant": 37.9, "mean_born_charges_e": {"Nb": 6.23, "O": -2.56, "Pb": 3.27, "Ti": 5.26}}, "run_times": ["r²SCAN+rVV10 relaxation, perturbation theory with a field and Allen–Feldman sums in our DFT code (103 atoms): 756 s on 16 vCPUs (AMD EPYC)."]}